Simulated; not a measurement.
{"formula": "ZnS", "space_group": "P6_3mc", "property": "refractive index and optical absorption", "method": {"name": "r²SCAN by independent particles, moved to HSE06's gap, without excitons, local fields, phonons or spin–orbit coupling", "program": "dft", "known_error": "In our tests on 54 crystals with direct gaps over 1.2 eV, it missed the refractive index measured below the gap by 3% on average, while Abbe numbers were about a quarter too high, and absorption near the edge was often only half the measured."}, "notes": ["The onsets share the error of HSE06's gap. In our tests on 150 semiconductors to which it gave 1 to 4 eV, HSE06 missed the measured gap by 0.3 eV on average, and was up to about 1 eV too narrow in ionic ones.", "The remaining notes are on the crystal's structure and ground state.", "The gap in r²SCAN is typically 20 to 30% too narrow, by our tests."], "values": {"refractive_index_at_long_wavelengths": 2.28, "electronic_permittivity": 5.2, "refractive_index_at_589_nm": 2.37, "refractive_index_at_589_nm_by_polarisation": {"across c": 2.37, "along c": 2.38}, "birefringence_at_long_wavelengths": 0.009, "birefringence_at_589_nm": 0.01, "abbe_number": 20, "onset_of_direct_absorption_at_1_per_μm_eV": 3.44, "onset_above_band_gap_eV": 0.03, "onset_of_direct_absorption_at_10_per_μm_eV": 4.69, "direct_absorption_at_589_nm_per_μm": 0, "efficiency_of_an_ideal_solar_cell_0.5_μm_thick_by_direct_absorption_percent": 1.5}, "measured": ["Measured on ZnS (F-43m): electronic permittivity 5.13.", "Measured on ZnS (ZnS type): electronic permittivity 5.07.", "Measured on ZnS (phase not stated): electronic permittivity 5.13 (single crystal, square of refractive index extrapolated to long wavelength, prism refraction).", "Measured on ZnS (cubic, F-43m): refractive index 2.3 (at 1060 nm, 298 K).", "Measured on ZnS (wurtzite, P63mc): refractive index 2.347 (single crystal, in the basal plane).", "Measured on ZnS (hexagonal, P63mc): refractive index 2.36 (at 633 nm, along c).", "Measured on ZnS (zincblende, F-43m): refractive index 2.25 (at 10600 nm).", "Measured on ZnS (hexagonal, P63mc): refractive index 2.35 (at 633 nm, in the basal plane).", "Measured on ZnS (cubic, F-43m): refractive index 2.35 (at 633 nm, bulk).", "Measured on ZnS (wurtzite, P63mc): size of the birefringence 0.02.", "Measured on ZnS (wurtzite, P63mc): size of the birefringence 0.004 (single crystal, at 1400 nm)."], "structure": {"cell": {"a": 3.809, "c": 12.466}, "sites": [["Zn", "2a", 0, 0, 0], ["Zn", "2b", "1/3", "2/3", 0.25], ["S", "2a", 0, 0, 0.1871], ["S", "2b", "1/3", "2/3", 0.4375]], "relaxed_in": "r²SCAN", "starting_structure": "a measured one from the Crystallography Open Database"}, "ground_state": {"method": "r²SCAN", "program": "dft", "energy_above_hull_meV_per_atom": 0, "magnetic_order": "none"}, "notes_on_the_results": {"notes": ["Every transition is moved up by 0.67 eV, which makes the least direct gap 3.41 eV, as in HSE06. That is also its band gap.", "The transition across r²SCAN's least direct gap, at Γ, is allowed: its Kane energy 2|p|²/m is 7.2 eV, as a mean over polarisations (11 across c and 0.00 along c). That is summed over the 2 transitions within about 0.03 eV of the lowest. Another strong transition lies only 0.04 eV higher, and isn't counted.", "The polarisations' onsets lie close together: their spread, from where one reaches 1 per μm to where all do, is 0.04 eV.", "Up to 10 eV, the mean ε₂, smoothed, has peaks of 12 at 7.3 eV and 8.9 at 8.7 eV."]}, "run_times": {"this_property": ["HSE06 single point (8 atoms, 72 k-points): 15 s on 16 vCPUs (AMD EPYC).", "r²SCAN single point with independent-particle optics, 2 runs (8 atoms, 192 k-points): 14 s (1 k-point for the optics, 15 empty bands) and 3.6 min (31 empty bands) on 4 vCPUs (Intel Xeon).", "Together these used 19 vCPU-minutes."]}}